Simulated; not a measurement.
{"formula": "LiRuO4", "space_group": "Cmcm", "property": "magnetic ground state among collinear orders", "method": {"name": "r²SCAN", "program": "dft", "known_error": "On oxides and halides that come out as metals without a U in our tests, it told rightly whether a magnet has a net moment or is an antiferromagnet in 25 of 44, and gave moments to 32 of 38 that have no magnetic order. Its competing phases and elements may have used any of our builds. Put on one zero, their energies agreed within 0.13 meV per atom in nine of ten, but about one magnetic run in fifty ended in another state."}, "notes": ["The moments are spins alone, and a site's is that within a sphere whose radius is about 0.4 of its atom's shortest bond. That holds only a third to three quarters of a 4d or 5d ion's spin.", "A label such as O1 counts that element's sites, in the structure's order.", "The polarisation is averaged over about 0.1 eV.", "Without a U, r²SCAN can turn an insulating oxide or halide with moments into a metal.", "r²SCAN can give a metal moments that are too large, or that the real one lacks, and can choose the wrong order."], "caution": "Some of these results are doubtful; see the notes after them.", "values": {"magnetic_order": "ferromagnetic", "kind_of_order_is_decided_in_this_method": true, "net_moment_μB_per_formula_unit": 1.0, "magnetisation_T": 0.15, "site_moments_μB": {"Ru": 0.4, "O1": 0.09, "O2": 0.07}, "spin_polarisation_at_fermi_level_percent": 100, "whole_band_gap_of_the_insulating_spin_eV": 2.54, "list_of_orders": [{"order": "parallel spins", "energy_meV_per_magnetic_atom": 0}, {"order": "spins opposed in none of the Ru–Ru pairs at 3.98 Å, half at 4.63 Å and all at 6.84 Å", "energy_meV_per_magnetic_atom": 11.8}, {"order": "spins opposed in none of the Ru–Ru pairs at 3.98 Å, half at 4.63 Å and none at 6.84 Å", "energy_meV_per_magnetic_atom": 12.9}, {"order": "spins opposed in none of the Ru–Ru pairs at 3.98 Å, all at 4.63 Å and none at 6.84 Å", "energy_meV_per_magnetic_atom": 14.7}, {"order": "spins opposed in all of the Ru–Ru pairs at 3.98 Å, none at 4.63 Å and all at 6.84 Å", "energy_meV_per_magnetic_atom": 22}]}, "structure": {"cell": {"a": 5.68, "b": 8.475, "c": 6.34}, "sites": [["Li", "4a", 0, 0, 0], ["Ru", "4c", 0, 0.3577, 0.25], ["O", "8f", 0, 0.2436, 0.0275], ["O", "8g", 0.2481, 0.4777, 0.25]], "relaxed_in": "r²SCAN", "starting_structure": "a calculated one from the Alexandria database"}, "ground_state": {"method": "r²SCAN", "program": "dft", "energy_above_hull_meV_per_atom": 73}, "notes_on_the_results": {"notes": ["By their coarse meshes of k-points, the list's energies can be several meV off.", "Learned potentials relaxed some other structures of this formula and put them higher, and DFT didn't calculate them, so one may still be lower.", "This is the lowest state found from 11 collinear starts. The list's distances and energies, per Ru, are from rougher runs with fewer k-points, on the structure relaxed from parallel spins. With the full k-points, and relaxed only where that promised a gain, the best other state lies 11.9 meV per Ru higher. The list leaves out further states, from +15.8 up.", "It is a half-metal, with its gap in the minority spin.", "The ground state leaves out spin–orbit coupling, which is strong on Ru, and can change or remove the moments, and with them the order and any gap."]}}